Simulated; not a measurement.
{"formula": "C12H14ClN5O4", "space_group": "P-1", "property": "band gap", "method": {"name": "HSE06, without phonons or spin–orbit coupling, but for the values that name the coupling", "program": "dft", "known_error": ""}, "notes": ["HSE06's band edges were sought on its k-mesh, at points where the ground state's bands lie at or near their edges, and where its own levels pointed to a narrower gap. So a place that symmetry doesn't fix is usually taken from those bands, and is only rough.", "Coordinates of k are in the reciprocal axes of the conventional cell."], "structure": {"cell": {"a": 5.128, "b": 10.78, "c": 12.704, "alpha": 73.11, "beta": 87.52, "gamma": 77.88}, "sites": [["C", "2i", -0.0121, 0.1479, 0.4143], ["C", "2i", 0.1298, 0.3885, 0.7408], ["C", "2i", 0.2195, 0.0273, 0.2996], ["C", "2i", 0.2371, 0.6398, 0.0297], ["C", "2i", 0.2363, 0.1497, 0.8607], ["C", "2i", 0.3407, 0.3729, 0.4872], ["C", "2i", 0.4044, 0.4729, 0.8027], ["C", "2i", 0.4307, 0.456, 0.1673], ["C", "2i", 0.4434, 0.3397, 0.8675], ["C", "2i", 0.4631, 0.7998, 0.3586], ["C", "2i", 0.4793, 0.9371, 0.284], ["C", "2i", 0.4846, 0.0562, 0.8377], ["H", "2i", -0.025, 0.3709, 0.6951], ["H", "2i", 0.0423, 0.7561, 0.6479], ["H", "2i", 0.0494, 0.7784, 0.8946], ["H", "2i", 0.0237, 0.158, 0.4947], ["H", "2i", 0.0496, 0.3748, 0.0685], ["H", "2i", 0.061, 0.1443, 0.8178], ["H", "2i", 0.1834, 0.8973, 0.5851], ["H", "2i", 0.1771, 0.3882, 0.4301], ["H", "2i", 0.198, 0.1234, 0.9488], ["H", "2i", 0.3057, 0.4474, 0.5315], ["H", "2i", 0.3392, 0.924, 0.1303], ["H", "2i", 0.3563, 0.0315, 0.6863], ["H", "2i", 0.4691, 0.9547, 0.8825], ["H", "2i", 0.471, 0.6261, 0.5559], ["O", "2i", 0.0262, 0.0598, 0.2386], ["O", "2i", 0.228, 0.0625, 0.3912], ["O", "2i", 0.2934, 0.7399, 0.3502], ["O", "2i", 0.3455, 0.2436, 0.5641], ["N", "2i", 0.0507, 0.689, 0.9492], ["N", "2i", 0.2072, 0.5009, 0.7239], ["N", "2i", 0.2564, 0.5093, 0.0859], ["N", "2i", 0.2648, 0.2872, 0.8257], ["N", "2i", 0.3832, 0.7209, 0.05], ["Cl", "2i", 0.4481, 0.2906, 0.2374]], "relaxed_in": "r²SCAN+rVV10", "starting_structure": "a measured one from the Crystallography Open Database"}, "values": {"band_gap_eV": 3.82, "gap_type": "indirect", "valence_top_at": "zone-boundary point k = (0, 0, 0.5)", "conduction_bottom_at": "zone-boundary point k = (0.5, 0, 0)", "least_direct_gap_eV": 3.93, "least_direct_gap_at": "near k = (0.28, −0.03, 0.11)", "band_gap_with_spin_orbit_eV": 3.82}, "ground_state": {"method": "r²SCAN+rVV10", "program": "dft", "energy_above_hull_meV_per_atom": 235, "band_gap_eV": 3.03, "magnetic_order": "none"}, "notes_on_the_results": {"notes": ["Spin–orbit coupling doesn't change the gap in r²SCAN on this structure, and so is taken not to change HSE06's.", "The remaining notes are on the crystal's structure and ground state.", "Its volume ends 8% smaller than in the measured structure from which it began. The calculation leaves out thermal and zero-point expansion."]}, "run_times": {"this_property": ["HSE06 single point with band energies (72 atoms, 12 k-points, bands at 5 k-points): 45 s on 32 vCPUs (Intel Xeon).", "r²SCAN single point, 2 runs (72 atoms): 12 s (16 k-points) and 46 s (84 k-points) on 16 vCPUs (Intel Xeon).", "r²SCAN single point with band energies, 3 runs (72 atoms, 16 k-points): from 23 s (bands at 15 k-points) to 58 s (bands at 82 k-points) on 16 vCPUs (Intel Xeon), summing to 1.8 min.", "r²SCAN+SOC single point with band energies (72 atoms, 16 k-points, with a search for the band edges over many further k-points): 50 s on 16 vCPUs (Intel Xeon).", "Together these used 82 vCPU-minutes.", "Of these, the runs added for a study of the band edges with spin–orbit coupling (methods run: r²SCAN, r²SCAN+SOC) used 58 vCPU-minutes.", "A calculation may also rest on runs that weren't added for it."]}}